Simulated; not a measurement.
{"formula": "SrAlNbO5", "space_group": "C2/c", "property": "large polarons", "method": {"name": "r²SCAN, by Fröhlich's model and Feynman's solution of it, from the band masses, the Born charges and the vibrations at Γ", "program": "dft", "known_error": "In our tests on six simple semiconductors and halides, the electrons' coupling lay within 20% of the value that follows from measurements in five (listed by Devreese, arXiv:cond-mat/0004497) and was half of it in CuCl (whose measured phonon we took from memory), and holes, edges of d or f bands and compounds of Pb, Bi or Po weren't tested."}, "notes": ["Masses are in electron masses, at the polar phonons' energy from each band edge, and α is the Fröhlich coupling. The model leaves out short-range forces, which can trap a carrier whatever its α.", "Here k is in the reciprocal vectors of the cell that is given.", "The remaining notes are on the crystal's structure and ground state.", "In a wide-gap oxide of Ti, V, Nb, Ta, Mo or W, the gap in r²SCAN is typically 0 to 15% below the measured edge of absorption, by our tests."], "caution": "Some of these results are doubtful; see the notes after them.", "values": {"electron_frohlich_coupling": null, "electron_polaron_binding_meV": null, "electron_polaron_mass_m_e": null, "hole_frohlich_coupling": 5.67, "hole_polaron_binding_meV": null, "hole_polaron_mass_m_e": null, "mean_longitudinal_polar_phonon_meV": 66}, "structure": {"cell": {"a": 6.871, "b": 9.131, "c": 7.438, "beta": 114.37}, "sites": [["Sr", "4e", 0, 0.3313, 0.25], ["Al", "4e", 0, 0.6863, 0.25], ["Nb", "4a", 0, 0, 0], ["O", "4e", 0, 0.0639, 0.25], ["O", "8f", 0.0941, 0.2031, 0.6068], ["O", "8f", 0.1978, 0.4355, 0.9063]], "relaxed_in": "r²SCAN", "starting_structure": "a calculated one from the Alexandria database"}, "ground_state": {"method": "r²SCAN", "program": "dft", "energy_above_hull_meV_per_atom": 21, "magnetic_order": "none"}, "notes_on_the_results": {"notes": ["ε∞ is 3.93 and ε₀ is 67.3, and 1/ε∞ − 1/ε₀, as a mean over directions, is 0.228. The longitudinal polar modes that screen most lie between 22 and 106 meV. One mean stands for them only roughly.", "Electrons, at Γ: the conductivity mass is 1.4, and α uses ⟨√m⟩² = 2.2. Summed over the polar modes, α is 5.01, and with a mean phonon of 66 meV the length √(ħ/2mω) is 5.1 Å. The polaron is bound by 357 meV, and its mass is 32. With the band's anisotropy, the coupling is taken to add to the polaron's mass as α = 7.57 would in a round band. By direction and band, the masses run from about 0.58 to 8.0 or more, so one mass stands for them only roughly. The polaron's mass is unsure, since at so strong a coupling it rises steeply with any error in α, and the carrier may trap itself. None of these numbers for the electrons counts as a value, since in r²SCAN another valley at a point near the zone-boundary point k = (0, 1, 0), or a flat stretch of the band, lies within 0.05 eV of their edge, and the model leaves that out.", "Holes, at a point near k = (0.4, 0, −0.14): the conductivity mass is 2.5, and α uses ⟨√m⟩² = 2.7. Summed over the polar modes, α is 5.67, and with a mean phonon of 66 meV the length √(ħ/2mω) is 4.6 Å. The polaron is bound by 414 meV, and its mass is 21. With the band's anisotropy, the coupling is taken to add to the polaron's mass as α = 6.30 would in a round band. By direction and band, the masses run from about 1.6 to 5.9 or more, so one mass stands for them only roughly. The polaron's binding and mass count as no value, since so strongly coupled a carrier may well trap itself and hop, which a large polaron's model doesn't describe."]}, "run_times": {"this_property": ["r²SCAN DFPT Γ-point phonons, permittivity and Born charges with their ground state (16 atoms, 45 k-points, further k-points of its own for the field's response): 57 s on 16 vCPUs (Intel Xeon).", "r²SCAN DFPT Γ-point phonons with their ground state (16 atoms, 180 k-points): 97 s on 16 vCPUs (Intel Xeon).", "r²SCAN single point with band energies, 2 runs (16 atoms, 45 k-points): 14 s (bands at 197 k-points) and 19 s (bands at 105 k-points) on 16 vCPUs (Intel Xeon).", "r²SCAN single point with band energies, 4 runs (16 atoms, 45 k-points): from 10 s (bands at 1 k-point) to 17 s (bands at 20 k-points) on 4 vCPUs (Intel Xeon), summing to 56 s.", "Together these used 54 vCPU-minutes."]}}